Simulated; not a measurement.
{"formula": "NaHSO4", "space_group": "P2_1/c", "property": "orbital make-up of the electronic states", "method": {"name": "r²SCAN, with Löwdin's projections of the states", "program": "our DFT code", "known_error": "In our tests on 61 crystals, our DFT code and VASP agreed within 0.05 eV on a centre and 1 point on a share nine times in ten, but another choice of orbitals often changes a share by 10 to 60% of itself, and typically moves a centre by 0.1 eV, or by 0.3 for an early metal's d and 0.7 for a metal's p."}, "notes": ["Our DFT code projects the states on free atoms' orbitals, made orthogonal by Löwdin's method, and our own script averages over energy, so counts and shares are approximate.", "A shell's centre is the mean energy of the middle 80% of its filled states, over all its element's atoms, and its marks are the means around their 10% and 90% points. Its count includes its share of the bonds, so a formally empty shell has one too.", "What a shell has below the lowest energy that is counted, as in the 2s bands of N, O and F, is left out, so its count can be short.", "Energies are from the valence-band top, and states are counted down to −12 eV. A shell may have gaps between its marks, so its centre is a mean and needn't be a level. Weight in a distant band can pull a mark far out, and the centre too.", "The shares of the highest filled and the lowest empty state are means over any states that are degenerate with them. Those within 0.3 eV can differ, since a flatter band nearby can outweigh that state.", "The remaining notes are on the crystal's structure and ground state.", "The gap in r²SCAN is typically 20 to 30% too narrow, by our tests."], "caution": "Some of these results are doubtful; see the notes after them.", "structure": {"cell": {"a": 5.128, "b": 7.522, "c": 9.292, "beta": 113.06}, "sites": [["Na", "4e", 0.0132, 0.0059, 0.2968], ["H", "4e", 0.3885, 0.542, 0.6256], ["S", "4e", 0.4038, 0.2244, 0.0628], ["O", "4e", 0.2291, 0.1237, 0.5607], ["O", "4e", 0.2831, 0.067, 0.1323], ["O", "4e", 0.2983, 0.7447, 0.3349], ["O", "4e", 0.3641, 0.1698, 0.9038]], "relaxed_in": "r²SCAN", "starting_structure": "a calculated one from the Materials Project"}, "values": {"filled_shells": {"H 1s": {"electrons_per_atom": 0.4, "centre_eV": -7.82, "lower_mark_eV": -9.8, "upper_mark_eV": -3.7}, "S 3p": {"electrons_per_atom": 1.3, "centre_eV": -5.95, "lower_mark_eV": -8.5, "upper_mark_eV": -3.3}, "O 2p": {"electrons_per_atom": 4.9, "centre_eV": -2.72, "lower_mark_eV": -6.9, "upper_mark_eV": -0.3}}, "shares_within_0.3_eV_of_the_valence_band_top_percent": {"O 2p": 99, "the rest": 1}, "shares_within_0.3_eV_of_the_conduction_band_bottom_percent": {"H 1s": 6, "O 2p": 5, "the rest": 89}, "shares_of_the_highest_filled_state_percent": {"O 2p": 99, "the rest": 1}, "shares_of_the_lowest_empty_state_percent": {"H 1s": 6, "O 2p": 3, "the rest": 91}}, "ground_state": {"method": "r²SCAN", "program": "our DFT code", "energy_above_hull_meV_per_atom": 0, "magnetic_order": "none"}, "notes_on_the_results": {"notes": ["The rest of the states lies in shells that aren't named, such as most elements' outer s, or in no orbital, as between the atoms. At the conduction-band bottom it is so large that the named shells are a poor description. Most metals' empty p shells aren't projected on, so their neighbours' counts and shares take in part of that weight."]}, "run_times": {"this_property": ["Our DFT code, r²SCAN single point with density of states (28 atoms, 60 k-points, 616-point k-mesh for the density of states): 40 s on 16 vCPUs (AMD EPYC)."]}}